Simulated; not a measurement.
{"formula": "Mg3AgZn8", "space_group": "R3m", "property": "plasma frequency and Fermi velocity", "method": {"name": "r²SCAN", "program": "The DFT code and BoltzTraP2 26.3.1", "known_error": "In our tests on 28 metals, its plasma frequencies missed the measured ones by 13% in the median and were mostly too high, most of all in the magnets Fe and FeSn, at 1.7 and 2.6 times the measured."}, "notes": ["BoltzTraP2 interpolated the bands from 826 irreducible k-points. The sums over the Fermi surface are at 300 K, without spin–orbit coupling. The plasma frequency is Drude's, unscreened. All electrons are taken to have one mean free path λ, which isn't calculated. Correlations that make electrons heavier are left out."], "structure": {"cell": {"a": 5.109, "c": 25.036}, "sites": [["Mg", "3a", 0, 0, 0], ["Mg", "3a", 0, 0, 0.1261], ["Mg", "3a", 0, 0, 0.5038], ["Ag", "3a", 0, 0, 0.6271], ["Zn", "3a", 0, 0, 0.3141], ["Zn", "3a", 0, 0, 0.8142], ["Zn", "9b", 0.1667, 0.8333, 0.3972], ["Zn", "9b", 0.1667, 0.8333, 0.8978]], "relaxed_in": "r²SCAN", "starting_structure": "a calculated one from the Alexandria database"}, "values": {"plasma_frequency_eV": 5.91, "rms_fermi_velocity_1e5_m_per_s": 9.72, "resistivity_times_mean_free_path_1e-16_ohm_m2": 14.5, "lowest_plasma_frequency_eV": 5.86, "highest_plasma_frequency_eV": 6.01, "resistivity_times_mean_free_path_along_best_axis_1e-16_ohm_m2": 14.1, "resistivity_times_mean_free_path_along_worst_axis_1e-16_ohm_m2": 14.6}, "ground_state": {"method": "r²SCAN", "program": "dft", "energy_above_hull_meV_per_atom": 2, "magnetic_order": "none"}, "notes_on_the_results": {"notes": ["The plasma frequency is 5.86 eV in the ab plane and 6.01 along c, with a root mean square of 5.91. On their own k-mesh, these sums have 0.22 states per eV and atom at the Fermi level.", "The resistivity times λ is 14.6 × 10⁻¹⁶ Ω m² in the ab plane and 14.1 along c, with a harmonic mean of 14.5."]}, "run_times": {"this_property": ["r²SCAN single point with band energies (12 atoms, 256 k-points, bands at 58 k-points): 28 s on 4 vCPUs (AMD EPYC).", "r²SCAN single point with band energies, 6 runs (12 atoms, 256 k-points): from 16 s (bands at 132 k-points) to 42 s (bands at 826 k-points) on 16 vCPUs (AMD EPYC), summing to 3.0 min.", "BoltzTraP2, band interpolation and Boltzmann transport, 4 runs (12 atoms): from 12 s (5 bands, 58 irreducible k-points) to 17 s (6 bands, 826 irreducible k-points) on 4 vCPUs (Intel Xeon), summing to 56 s.", "Together these used 53 vCPU-minutes."]}}